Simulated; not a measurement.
{"formula": "ZnSiF6", "space_group": "P-31c", "property": "vacancy", "of": {"defect": "Zn vacancy", "charge": 0}, "method": {"name": "r²SCAN supercell, relaxed in a fixed cell", "program": "dft", "known_error": "In 25 pure metals the vacancy's energy was 0.3 eV from the measured one on average and up to 1.1 eV off, and five vacancies other than O's in compounds with a gap were 0.2 to 1.1 eV too low; no alloy or metallic compound was checked, and of magnetic compounds only two oxides, whose O vacancies were 0.3 and 0.9 eV too high."}, "notes": ["It is in a supercell of 112 atoms that repeats every 10.0 Å.", "In the compound the chemical potential of Zn is at most its element's, and wherever it is lower, the vacancy costs less by as much.", "Only the neutral defect was calculated, though in a crystal with a gap a charged one may cost less.", "The remaining notes are on the crystal's structure and ground state.", "The gap of a halide in r²SCAN is typically 25 to 35% too narrow, by our tests."], "caution": "Some of these results are doubtful; see the notes after them.", "values": {"formation_energy_with_its_atom_put_in_its_element_eV": 10.33, "the_same_with_no_atom_moved_eV": 10.45, "element_as": "hcp Zn (space group P6_3/mmc)", "change_of_net_moment_muB": 2.0}, "structure": {"cell": {"a": 4.743, "c": 8.795}, "sites": [["Zn", "2c", "1/3", "2/3", 0.25], ["Si", "2b", 0, 0, 0], ["F", "12i", 0.0194, 0.3008, 0.1113]], "relaxed_in": "r²SCAN", "starting_structure": "a calculated one from the Alexandria database"}, "ground_state": {"method": "r²SCAN", "program": "dft", "energy_above_hull_meV_per_atom": 13, "magnetic_order": "none"}, "notes_on_the_results": {"notes": ["Relaxing moves the nearest atoms: 6 F by 0.01 Å outwards.", "The crystal's gap in r²SCAN is 6.76 eV, and the vacancy leaves 2.0 empty states about 0.2 eV above the valence band. Its filled levels lie up to about 0.2 eV above the valence band.", "Many real oxides, nitrides and halides trap a hole on one or two anions beside a cation's vacancy, and a functional without exact exchange tends to spread it. So such a vacancy's empty levels may lie much deeper in the gap, and nothing here shows that it is a shallow acceptor.", "A learned potential (PET-OMat) gave DFT its first guess, and found no other low minimum by pushing the atoms around this vacancy. Three further starting structures for DFT had a new bond between two of the vacancy's anions. Those gave no clearly lower form.", "The remaining notes are on the crystal's structure and ground state.", "The crystal lies 13 meV per atom above another structure of this formula, one built by analogy with a form of ZnSnF₆, in space group R-3."]}, "run_times": {"this_property": ["The learned potential PET-OMat, relaxations of a supercell with a vacancy (111 atoms, 1 defect position): 79 s on 16 vCPUs (Intel Xeon).", "r²SCAN relaxation in a fixed cell, 9 runs (8 k-points): from 35 s (112 atoms, 6 steps) to 4.3 min (111 atoms, spin-polarised, 7 steps) on 16 vCPUs, summing to 17 min.", "r²SCAN single point, 19 runs: from 13 s (16 atoms, 189 k-points) to 3.5 min (111 atoms, 3×3×3 k-mesh, spin-polarised) on 16 vCPUs, summing to 26 min.", "r²SCAN single point (16 atoms, 56 k-points): 11 s on 4 vCPUs (Intel Xeon).", "Together these used 12 vCPU-hours.", "Its runs, timed or not, include those on the perfect crystal, but not any shared ones behind its element's energy."]}}